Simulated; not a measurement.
{"formula": "YbAuBi", "space_group": "P6_3mc", "property": "Seebeck coefficient against doping and temperature", "of": {"carriers": "holes"}, "method": {"name": "Boltzmann equation at a constant relaxation time, on HSE06's bands with spin–orbit coupling, as our own script fitted them to its levels and r²SCAN's", "program": "The DFT code and BoltzTraP2 26.3.1", "known_error": "In our tests on five undoped semimetals at 300 K, it had the wrong sign in two, and missed the measured coefficients by 8 to 79 μV/K, while it gave another, Fe₂VAl, a false gap of about 1 eV. In later tests with the DFT code on ScAs and WSi₂, whose bands overlap by over 1 eV, it had the right signs, and missed their small coefficients by up to 7 μV/K. Our only test on a doped crystal whose bands overlap by over 0.1 eV in r²SCAN was Cu₃SbSe₄, which is really a semiconductor, and there it missed measured coefficients by up to 370 μV/K."}, "notes": ["BoltzTraP2 interpolated the bands from 625 k-points that symmetry leaves distinct, and misses further points near the edges by about 9 meV.", "Each mass is that of one parabolic band with as many holes and the same conductivity or Seebeck coefficient. Those are of the holes alone, and count the undoped crystal's own among them. The Seebeck mass is null where no such band was found.", "The values without an axis are for grains of all orientations side by side.", "While one sign of carrier conducts, the coefficient depends on how the relaxation time changes with energy, and not on its length. The second set of values has scattering in proportion to the density of states, which in doped crystals missed measurements by more, nearly always falling short, and sometimes had the wrong sign. Among undoped semimetals it had the measured sign in CoSi, NbP, NbAs, TaAs and ScAs, but on r²SCAN's bands not in Fe₂VAl.", "Doping only moves the Fermi level in the static crystal's bands, which is crude at 10²¹ per cm³. Phonon drag and polarons are left out, and whether the crystal can be so doped or so heated isn't calculated.", "The remaining notes are on the crystal's structure and ground state.", "A real form can lie above another if it is made at high pressure or temperature. DFT can also misrank two forms, as r²SCAN puts rutile above anatase, and hcp Co above bcc.", "r²SCAN binds trivalent Yb too weakly, by about 0.6 eV for each Yb atom beyond its usual error, and divalent YbCl₂ by 0.4, in our tests against measurement."], "caution": "Some of these results are doubtful; see the notes after them.", "values": {"seebeck_coefficient_microvolt_per_K": null}, "structure": {"cell": {"a": 4.769, "c": 7.71}, "sites": [["Yb", "2a", 0, 0, 0], ["Au", "2b", "1/3", "2/3", 0.1679], ["Bi", "2b", "1/3", "2/3", 0.7754]], "relaxed_in": "r²SCAN+rVV10", "starting_structure": "a calculated one from the Materials Project"}, "ground_state": {"method": "r²SCAN+rVV10", "program": "dft", "energy_above_hull_meV_per_atom": 56, "magnetic_order": "none"}, "notes_on_the_results": {"notes": ["The fit to HSE06's levels misses by more than our check allows. So the figures are only a guide, and aren't counted as this crystal's values.", "The bands are r²SCAN's, corrected by a fit to HSE06's own levels at 62 k-points. Near the edges the fit misses a point that is left out of it by about 71 meV, on average.", "The bands have an overlap of 0.38 eV, against an overlap of 0.21 eV in r²SCAN with spin–orbit coupling. A narrow gap or an overlap can change much with the method, and these results with it. HSE06 places f bands only roughly, so these results would be unreliable if the narrow f bands of Yb lay near a band edge, which this calculation doesn't tell.", "Within 0.3 eV of their top, the valence bands have maxima at a point near k = (0.07, 0.02, 0) (6 valleys, in one spin–orbit branch). Here k is in the reciprocal axes of the conventional cell. Near the valence band's top the fit misses one of HSE06's own levels by 88 meV, so a valley there may be only the fit's, and the holes' masses and coefficients may be well off. Near the conduction band's bottom the fit misses one of HSE06's own levels by 35 meV. Valleys with a barrier of under 15 meV between them count as one. Where the coupling parts the spins, a valley that is named for a point may lie beside it.", "If the real crystal has a gap, even HSE06 may leave it too narrow or closed, since the structure was relaxed without one, which can move the bonds that set it.", "The undoped crystal's own electrons and holes change the coefficient by 10 μV/K or more up to 10²⁰ per cm³ at 300 K, up to 10²⁰ at 600 K and up to 10²⁰ at 900 K, and the second set's often at heavier doping and lower temperature too. Those values, of which some even have their sign reversed, hang on the overlap, and on giving electrons and holes the same relaxation time.", "The undoped values hang on the overlap, and the coefficient above all on the assumption that electrons and holes have the same relaxation time. At 300, 600 and 900 K the two sets disagree even in its sign, so the bands alone don't settle it.", "A null Seebeck coefficient at one doping is where the Fermi level would lie over 0.5 eV beyond the overlap, which wasn't calculated.", "The highest power factor is sought among the dopings of 10¹⁷ to 10²¹ per cm³ that give the coefficient the carriers' own sign, and leave the Fermi level within 0.5 eV of the overlap. At 300, 600 and 900 K its coefficient is under 100 μV/K in size, so the carriers' own conduction of heat would leave a poor thermoelectric.", "The remaining notes are on the crystal's structure and ground state.", "The crystal lies 56 meV per atom above another structure of this formula, one from our own calculations in space group F-43m.", "r²SCAN puts ytterbium's filled 4f states too high, which often closes a gap. In that functional the crystal's electrons nearly fill whole bands, so the real one may well be a semiconductor.", "Spin–orbit coupling takes the ground state's density of states at the Fermi level from 0.25 to 0.41 per eV per atom."]}, "run_times": {"this_property": ["r²SCAN single point, 2 runs (6 atoms): 7 s (75 k-points) and 11 s (847 k-points) on 4 vCPUs (AMD EPYC).", "r²SCAN single point with band energies, 2 runs (6 atoms, 320 k-points): 11 s (bands at 9 k-points) and 28 s (bands at 138 k-points) on 4 vCPUs (AMD EPYC).", "r²SCAN single point with band energies (6 atoms, 320 k-points, bands at 358 k-points): 15 s on 16 vCPUs (AMD EPYC).", "r²SCAN+SOC single point with band energies, 11 runs (6 atoms, 486 k-points): from 17 s (bands at 8 k-points) to 76 s (bands at 122 k-points) on 16 vCPUs, summing to 6.9 min.", "Gaussian-process model of a hybrid's correction to the bands, 5 runs: 3 to 8 s each on 4 vCPUs (Intel Xeon), summing to 23 s.", "HSE06+SOC single point with band energies, 5 runs (6 atoms, 48 k-points, light settings): from 5.2 min to 7.3 min (both of those: bands at 12 k-points) on 16 vCPUs, summing to 31 min.", "BoltzTraP2, band interpolation and Boltzmann transport (6 atoms, 24 bands, 625 irreducible k-points): 40 s on 4 vCPUs (Intel Xeon).", "BoltzTraP2, band interpolation and search for valleys (6 atoms, 24 bands, 625 irreducible k-points): 24 s on 4 vCPUs (Intel Xeon).", "Together these used 10 vCPU-hours."]}}